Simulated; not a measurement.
{"formula": "C8H20AlN3", "space_group": "P-1", "property": "relaxed structure and formation energy", "method": {"name": "r²SCAN+rVV10", "program": "dft", "known_error": "On molecular and organic crystals with hydrogen in our tests, none with a Hubbard U, it put 14 formation energies 0.1 eV per atom below their measured enthalpies, and made volumes 5% too small, on average. Its competing phases and elements may have used any of our builds. Put on one zero, their energies agreed within 0.13 meV per atom in nine of ten, but about one magnetic run in fifty ended in another state."}, "notes": ["The hull is built from a list of measured and predicted phases of these elements, in the same method. Most of those were relaxed by a learned potential and then loosely by DFT, which in a few left the potential's cell as it was.", "The formation energy leaves out zero-point energy, which matters with so much hydrogen.", "The cohesive energy is relative to free atoms, and not to free molecules.", "An organic compound can lie far above the hull and still keep, since its bonds change only over high barriers.", "The groups are judged by their atoms' distances, and leave out bonds to metals.", "A label such as N1 counts that element's sites, in the structure's order.", "Our list of phases has no other structure of this formula, so none was compared.", "In a crystal of molecules, the gap in r²SCAN+rVV10 was typically 35 to 45% narrower than by G₀W₀ in our tests."], "values": {"formation_energy_eV_per_atom": -0.127, "energy_above_hull_meV_per_atom": 210, "cohesive_energy_eV_per_atom": 4.08, "band_gap_eV": 4.47, "gap_is_direct": false, "least_direct_gap_eV": 4.53, "density_g_per_cm3": 1.2, "volume_Å3_per_atom": 7.98, "magnetic_order": "none", "covalent_groups_of_non_metals_per_formula_unit": {"C6H14N3": 1, "CH3": 2}, "dimensions_of_bonding": 0, "is_polar": false, "nearest_neighbours_Å": {"H–C": 1.09, "N–C": 1.44, "Al–C": 1.97}, "neighbours": {"N1 and N3": "3 C at 1.44 to 1.47 Å", "N2": "3 C (2 at 1.49 and 1 at 1.54 Å) and 1 Al at 2.02 Å", "H1, H2, H3, H4, H5, H6, H7, H8, H9, H10, H11, H12, H13, H14, H15, H16, H17, H18, H19 and H20": "1 C at 1.09 to 1.11 Å", "Al": "3 C (1 at 1.97, 1 at 1.99 and 1 at 2.04 Å) and 1 N at 2.02 Å [AlC₃N tetrahedron, angles 103 to 119°]", "C1": "1 H at 1.10 Å, 2 N at 1.45 and 1.54 Å (N–C–N 113°) and 1 Al at 2.04 Å", "C2 and C8": "3 H at 1.09 to 1.10 Å and 1 Al at 1.97 to 1.99 Å", "C3 and C5": "2 H at 1.09 to 1.11 Å (109° apart) and 2 N at 1.44 to 1.49 Å (N–C–N 111°)", "C4, C6 and C7": "3 H at 1.09 to 1.10 Å and 1 N at 1.45 to 1.49 Å"}, "shortest_distances_of_other_pairs_Å": {"Al–Al": 3.68}, "lowest_mixture_of_other_formulas": [{"formula": "CH4", "space_group": "I-43m", "share_of_atoms": 0.547, "formation_energy_eV_per_atom": -0.258, "structure_is_from": "the Materials Project"}, {"formula": "NH3", "space_group": "P2_13", "share_of_atoms": 0.25, "formation_energy_eV_per_atom": -0.365, "structure_is_from": "the Materials Project"}, {"formula": "C", "share_of_atoms": 0.141}, {"formula": "AlN", "space_group": "P6_3mc", "share_of_atoms": 0.062, "formation_energy_eV_per_atom": -1.678, "structure_is_from": "the Materials Project"}], "energy_above_that_mixture_meV_per_atom": 210}, "structure": {"cell": {"a": 6.503, "b": 8.953, "c": 9.583, "alpha": 78.19, "beta": 73.26, "gamma": 74.94}, "sites": [["N", "2i", 0.0029, 0.4279, 0.3321], ["N", "2i", 0.0352, 0.3064, 0.1126], ["N", "2i", 0.1251, 0.1505, 0.3342], ["H", "2i", 0.0556, 0.8034, 0.2058], ["H", "2i", 0.114, 0.2719, 0.5015], ["H", "2i", 0.1289, 0.0597, 0.8861], ["H", "2i", 0.1876, 0.8036, 0.9296], ["H", "2i", 0.2024, 0.4681, 0.128], ["H", "2i", 0.174, 0.0644, 0.1385], ["H", "2i", 0.2116, 0.5531, 0.4617], ["H", "2i", 0.2274, 0.1511, 0.7083], ["H", "2i", 0.2298, 0.7875, 0.7413], ["H", "2i", 0.2105, 0.9944, 0.5127], ["H", "2i", 0.2431, 0.9083, 0.3553], ["H", "2i", 0.3051, 0.6452, 0.5721], ["H", "2i", 0.3067, 0.6198, 0.8664], ["H", "2i", 0.319, 0.4409, 0.609], ["H", "2i", 0.3204, 0.3057, 0.3359], ["H", "2i", 0.3531, 0.1894, 0.1301], ["H", "2i", 0.4384, 0.0146, 0.3576], ["H", "2i", 0.4346, 0.7916, 0.1175], ["H", "2i", 0.4402, 0.6178, 0.2412], ["H", "2i", 0.5165, 0.387, 0.9469], ["Al", "2i", 0.162, 0.3413, 0.8923], ["C", "2i", 0.0319, 0.4531, 0.1742], ["C", "2i", 0.1087, 0.1713, 0.8136], ["C", "2i", 0.1489, 0.2894, 0.3814], ["C", "2i", 0.1866, 0.7284, 0.8537], ["C", "2i", 0.1843, 0.1697, 0.175], ["C", "2i", 0.2198, 0.5534, 0.574], ["C", "2i", 0.2624, 0.0101, 0.3927], ["C", "2i", 0.4789, 0.3312, 0.8685]], "relaxed_in": "r²SCAN+rVV10", "before_relaxation": {"source": "a measured one from the Crystallography Open Database", "space_group": "P-1", "cell": {"a": 6.664, "b": 9.184, "c": 9.832, "alpha": 75.64, "beta": 72.48, "gamma": 73.1}, "sites": [["N", "2i", 0.0062, 0.4268, 0.328], ["N", "2i", 0.041, 0.3077, 0.115], ["N", "2i", 0.1318, 0.1515, 0.3366], ["H", "2i", 0.034, 0.8052, 0.1737], ["H", "2i", 0.1246, 0.2726, 0.4852], ["H", "2i", 0.1576, 0.0758, 0.891], ["H", "2i", 0.1676, 0.8083, 0.8993], ["H", "2i", 0.1798, 0.4716, 0.1302], ["H", "2i", 0.1867, 0.0772, 0.1497], ["H", "2i", 0.2045, 0.5537, 0.4781], ["H", "2i", 0.2092, 0.1683, 0.7283], ["H", "2i", 0.2211, 0.7618, 0.7436], ["H", "2i", 0.2267, 0.9959, 0.5027], ["H", "2i", 0.2542, 0.9215, 0.3653], ["H", "2i", 0.2736, 0.6389, 0.5744], ["H", "2i", 0.2804, 0.6334, 0.8778], ["H", "2i", 0.3028, 0.4553, 0.6118], ["H", "2i", 0.3043, 0.3003, 0.337], ["H", "2i", 0.3407, 0.1858, 0.1422], ["H", "2i", 0.421, 0.018, 0.3623], ["H", "2i", 0.4445, 0.7749, 0.1179], ["H", "2i", 0.4679, 0.6143, 0.229], ["H", "2i", 0.491, 0.3847, 0.9402], ["Al", "2i", 0.1649, 0.3426, 0.8972], ["C", "2i", 0.0307, 0.4534, 0.1721], ["C", "2i", 0.1186, 0.1742, 0.8268], ["C", "2i", 0.1539, 0.2881, 0.3784], ["C", "2i", 0.1755, 0.7269, 0.8483], ["C", "2i", 0.1909, 0.1715, 0.1794], ["C", "2i", 0.2116, 0.5537, 0.5762], ["C", "2i", 0.2698, 0.0101, 0.3967], ["C", "2i", 0.475, 0.3334, 0.8691]]}}, "measured": ["Measured at 153 K: a = 6.664 Å, b = 9.184 Å, c = 9.832 Å, α = 75.64°, β = 72.48° and γ = 73.10° (Kamps et al., Dalton Transactions, 2009; COD 7002371). The relaxed volume is 5.5% smaller. In the measured cell, the relaxed fractional coordinates put every atom but H within 0.18 Å of its measured place, and every H within 0.38 Å. A measured place of H is often rough, above all where it was found with X-rays, which hardly see H and put it too near the atom that it is bonded to."], "notes_on_the_results": {"notes": ["DFT reaches this structure both by itself and after a learned potential has taken the relaxation's first steps. No distortion of lower symmetry was looked for, except any that an order of spins or orbitals brings, so the crystal may be unstable against one.", "Its volume ends 5% smaller than in the measured structure from which it began. The calculation leaves out thermal and zero-point expansion.", "The strongest bonds, judged by their lengths, form separate Al₂C₁₆N₆H₄₀ groups, and the shortest contact between those is H–H at 2.20 Å. Between atoms other than H it is N–C at 3.44 Å.", "The formation energy is relative to N₂ molecules, H₂ molecules, fcc Al and graphite.", "No moments survive from a start with parallel spins.", "The band gap is indirect, from the zone-boundary point k = (0, 0.5, 0.5) to Γ. The least direct gap lies at Γ. Here k is in the reciprocal axes of the conventional cell."]}, "run_times": {"relaxation_and_ground_state": ["The learned potential PET-MAD, first guess at the structure, which DFT may not use (64 atoms): 48 s on 4 vCPUs (AMD EPYC).", "r²SCAN+rVV10 single point, 2 runs (64 atoms, 18 k-points, spin-polarised): 12 to 13 s each on 16 vCPUs (AMD EPYC).", "r²SCAN+rVV10 relaxation, 3 runs (64 atoms): from 19 s (12 k-points, 10 steps) to 23 s (18 k-points, 11 steps) on 16 vCPUs, summing to 64 s.", "r²SCAN+rVV10 single point with band energies, 2 runs (64 atoms, 18 k-points): 11 s (bands at 29 k-points) and 17 s (bands at 90 k-points) on 16 vCPUs (AMD EPYC).", "Together these used 34 vCPU-minutes."]}}